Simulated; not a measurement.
{"formula": "K4AgNp3O12", "space_group": "Im-3m", "property": "altermagnetism and spin splitting", "method": {"name": "r²SCAN+U (U = 1 eV on Np)", "program": "dft", "known_error": "Its classing of a given order agreed with a second analysis for all 137 antiferromagnets in our tests, so it is as sure as the calculated order and structure."}, "notes": ["These values belong to the calculated collinear order, which may well not be the real one, and another order would have others.", "In the calculated order, spins are opposed in all of the Np–Np pairs at 4.26 Å and in none at 6.02 Å. The real crystal's pattern can be another.", "The values leave out spin–orbit coupling.", "The remaining notes are on the crystal's structure and ground state.", "The moments on neptunium are the spins alone, without the orbital moment, which opposes the spin and is usually as large or larger. The real moments on neptunium, and their order, may be quite different, or they may vanish.", "r²SCAN+U can choose the wrong magnetic order, or give one to a crystal that really has none."], "caution": "The crystal's structure or ground state is in some doubt; see the notes after the results.", "values": {"is_altermagnet": false, "largest_spin_moment_within_a_sphere_μB": 1.05}, "structure": {"cell": {"a": 8.516}, "sites": [["K", "8c", 0.25, 0.25, 0.25], ["Ag", "2a", 0, 0, 0], ["Np", "6b", 0, 0.5, 0.5], ["O", "12d", 0.25, 0, 0.5], ["O", "12e", 0.275, 0, 0]], "relaxed_in": "r²SCAN+U (U = 1 eV on Np)", "starting_structure": "a calculated one from the Alexandria database"}, "ground_state": {"method": "r²SCAN+U", "program": "dft", "energy_above_hull_meV_per_atom": 15, "magnetic_order": "antiferromagnetic"}, "notes_on_the_results": {"notes": ["It isn't an altermagnet, since a translation takes one spin's atoms to the other's, which makes the two spins' bands the same at every k-point. None of the orders that were searched is one.", "The remaining notes are on the crystal's structure and ground state.", "The ground state's Fermi level lies about 0.2 eV below a gap of about 1.5 eV, with 2 holes between them for every 40 atoms. A functional without exact exchange, or a high symmetry, can spread out a carrier that the real crystal traps.", "The crystal comes out as a metal with its U, which suits insulators: a U favours moments, and an order of charges or orbitals that would open a gap can be missed."]}}